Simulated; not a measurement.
{"formula": "Mo3Pd2N", "space_group": "P4_132", "property": "Raman spectrum", "method": {"name": "harmonic modes at Γ, from force constants by perturbation theory in r²SCAN", "program": "The DFT code, with our own scripts for the modes and their symmetries", "known_error": "In our tests on 8 metals, half of 23 measured Raman lines were met within 2.1%, but three were 13 to 15% off."}, "notes": ["Only a few kinds of bond are examined in naming a mode's motion, so it may also stretch others.", "The lines' areas aren't calculated.", "The k-points can move a metal's low modes far: in our tests a denser mesh raised one by half in one metal, and made a large imaginary one real in another."], "caution": "Some of these results are doubtful; see the notes after them.", "structure": {"cell": {"a": 6.823}, "sites": [["Mo", "12d", 0.125, 0.2019, 0.4519], ["Pd", "8c", 0.0601, 0.0601, 0.0601], ["N", "4a", 0.375, 0.375, 0.375]], "relaxed_in": "r²SCAN", "starting_structure": "a measured one from the Crystallography Open Database"}, "values": {"lines_allowed_by_symmetry": 16, "strongest_line_cm-1": null, "strongest_line_percent_of_area": null, "strongest_line_efficiency_1e-9_per_cm_per_sr": null, "total_efficiency_1e-9_per_cm_per_sr": null, "lines": [{"frequency_cm-1": 102, "symmetry": "E", "kinetic_energy_and_motion": "Pd 87%"}, {"frequency_cm-1": 130, "symmetry": "A1", "kinetic_energy_and_motion": "Pd 65%, Mo 35%"}, {"frequency_cm-1": 136, "symmetry": "T2", "kinetic_energy_and_motion": "Pd 85%, Mo 15%"}, {"frequency_cm-1": 156, "symmetry": "E", "kinetic_energy_and_motion": "Mo 85%"}, {"frequency_cm-1": 167, "symmetry": "E", "kinetic_energy_and_motion": "Mo 96%"}, {"frequency_cm-1": 178, "symmetry": "T2", "kinetic_energy_and_motion": "Mo 91%"}, {"frequency_cm-1": 183, "symmetry": "T2", "kinetic_energy_and_motion": "Mo 97%"}, {"frequency_cm-1": 193, "symmetry": "E", "kinetic_energy_and_motion": "Mo 97%"}, {"frequency_cm-1": 203, "symmetry": "T2", "kinetic_energy_and_motion": "Mo 86%"}, {"frequency_cm-1": 223, "symmetry": "A1", "kinetic_energy_and_motion": "Mo 65%, Pd 35%"}, {"frequency_cm-1": 227, "symmetry": "T2", "kinetic_energy_and_motion": "Pd 90%"}, {"frequency_cm-1": 243, "symmetry": "T2", "kinetic_energy_and_motion": "Mo 92%"}, {"frequency_cm-1": 262, "symmetry": "T2", "kinetic_energy_and_motion": "Pd 94%"}, {"frequency_cm-1": 263, "symmetry": "E", "kinetic_energy_and_motion": "Pd 96%"}, {"frequency_cm-1": 508, "symmetry": "E", "kinetic_energy_and_motion": "N 95%; stretches Mo–N"}, {"frequency_cm-1": 520, "symmetry": "T2", "kinetic_energy_and_motion": "N 97%; stretches Mo–N"}], "optical_modes_by_where_symmetry_allows_them": {"Raman": "2A1 + 6E + 8T2", "infrared": "9T1", "neither Raman nor infrared": "4A2"}}, "ground_state": {"method": "r²SCAN", "program": "dft", "energy_above_hull_meV_per_atom": 0, "magnetic_order": "none"}, "notes_on_the_results": {"notes": ["In r²SCAN the crystal has no gap, so any laser would be in resonance.", "A separate calculation of its harmonic spectrum, by frozen waves, found no imaginary mode at its own wavevectors."]}, "run_times": {"this_property": ["r²SCAN DFPT Γ-point phonons with their ground state (24 atoms, 250 k-points): 29 min on 16 vCPUs (AMD EPYC)."]}}